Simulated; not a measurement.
{"formula": "Ag3AsS3", "space_group": "C2/c", "property": "electric field gradients and quadrupole couplings", "method": {"name": "r²SCAN", "program": "dft", "known_error": "In our tests on 74 crystals, 83 quadrupole couplings of various elements lay typically 10% from the measured ones, and within 25% four times in five, though small ones can be far off."}, "notes": ["The gradients are for atoms at rest. Vzz is the tensor's principal value of largest size. A coupling is the size of eQVzz/h, for the isotope's tabulated quadrupole moment Q (Stone, IAEA, INDC(NDS)-0833, 2021). A site's number counts its element's sites in the structure's order.", "The remaining notes are on the crystal's structure and ground state.", "r²SCAN puts Cu's and Ag's filled d levels too high, so such a compound's gap is typically 0.6 to 1.1 eV too narrow, and can close."], "caution": "Some of these results are doubtful; see the notes after them.", "values": {"sites": {"Ag1": {"Vzz_1e21_V_per_m2": 10.5, "asymmetry": 0.83}, "Ag2": {"Vzz_1e21_V_per_m2": 13.0, "asymmetry": 0.27}, "Ag3": {"Vzz_1e21_V_per_m2": 14.6, "asymmetry": 0.53}, "As": {"Vzz_1e21_V_per_m2": -17.6, "asymmetry": 0.07, "Vzz_axis": "at 59° to its shortest bond (to S)", "isotope": "75As", "quadrupole_coupling_size_MHz": 132, "highest_NQR_line_MHz": 66.2}, "S1": {"Vzz_1e21_V_per_m2": 12.2, "asymmetry": 0.12, "isotope": "33S", "quadrupole_coupling_size_MHz": 20.5, "highest_NQR_line_MHz": 10.3}, "S2": {"Vzz_1e21_V_per_m2": 12.5, "asymmetry": 0.32, "isotope": "33S", "quadrupole_coupling_size_MHz": 20.9, "highest_NQR_line_MHz": 10.6}, "S3": {"Vzz_1e21_V_per_m2": 12.9, "asymmetry": 0.06, "isotope": "33S", "quadrupole_coupling_size_MHz": 21.6, "highest_NQR_line_MHz": 10.8}}}, "structure": {"cell": {"a": 12.019, "b": 6.366, "c": 16.974, "beta": 110.05}, "sites": [["Ag", "8f", 0.0639, 0.0848, 0.4386], ["Ag", "8f", 0.1377, 0.4587, 0.3651], ["Ag", "8f", 0.133, 0.0355, 0.7133], ["As", "8f", 0.1493, 0.4424, 0.0732], ["S", "8f", 0.0769, 0.3558, 0.1755], ["S", "8f", 0.1584, 0.1965, 0.5863], ["S", "8f", 0.1589, 0.1438, 0.8583]], "relaxed_in": "r²SCAN", "starting_structure": "a measured one from the Crystallography Open Database"}, "ground_state": {"method": "r²SCAN", "program": "dft", "energy_above_hull_meV_per_atom": 0, "magnetic_order": "none"}, "notes_on_the_results": {"notes": ["Among the atoms of As, Vzz lies along 2 different directions.", "By Löwdin's projections, As's p orbital along the axis of Vzz holds 1.15 electrons, and the two across it 0.83 each on average. These counts move charge from anions to cations, so they compare only between sites with like neighbours, and to about 0.03 electron. In our tests such counts followed large changes of a gradient, but not always those of about 10%.", "Where the asymmetry is near 1, Vzz's sign and axis say little."]}, "run_times": {"this_property": ["r²SCAN single point with electric field gradients (28 atoms, 72 k-points): 17 s on 16 vCPUs (AMD EPYC).", "r²SCAN single point (28 atoms, 72 k-points): 30 s on 16 vCPUs (AMD EPYC).", "Together these used 13 vCPU-minutes."]}}